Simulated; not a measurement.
{"formula": "Mg2Ga2SeS4", "space_group": "P-3m1", "property": "electronic permittivity and Born charges", "method": {"name": "HSE06 perturbation theory, with the ions held, on the structure from r²SCAN+rVV10", "program": "dft", "known_error": "In our tests of HSE06 on 19 crystals without moments, the electronic permittivity was typically 2% from the measured one, and at worst 35% too low."}, "notes": ["The indices and the reflectance, at normal incidence, hold well below the gap and above the vibrations, and the polarisability is by Clausius and Mossotti's relation. A single permittivity is a mean over directions, and the single index and the reflectance follow from the mean electronic permittivity. The principal indices are listed lowest first, and the birefringence is their spread.", "Tensors have x along a and y in the plane of a and b, and a Born tensor is that of the atom at its site's listed position, with a row for each direction of the field. An element's sites are numbered in the structure's order.", "The structure's stability wasn't tested in HSE06."], "caution": "Some of these results are doubtful; see the notes after them.", "structure": {"cell": {"a": 3.734, "c": 15.343}, "sites": [["Mg", "2d", "1/3", "2/3", 0.1056], ["Ga", "2d", "1/3", "2/3", 0.6661], ["Se", "1a", 0, 0, 0], ["S", "2d", "1/3", "2/3", 0.3971], ["S", "2d", "1/3", "2/3", 0.8084]], "relaxed_in": "r²SCAN+rVV10", "starting_structure": "a calculated one, made by putting other elements into a structure from the Materials Project or the Crystallography Open Database and relaxing it with the learned potential PET-OMat"}, "values": {"electronic_permittivity": 5.29, "refractive_index": 2.3, "principal_refractive_indices": [2.258, 2.32, 2.32], "birefringence": 0.062, "reflectance_below_the_gap": 0.155, "electronic_polarisability_Å3_per_formula_unit": 26.0, "electronic_permittivity_tensor": [[5.38, 0, 0], [0, 5.38, 0], [0, 0, 5.1]], "born_charges_e": [{"site": "Mg", "mean": 2.18, "tensor": [[2.27, 0, 0], [0, 2.27, 0], [0, 0, 1.99]]}, {"site": "Ga", "mean": 2.64, "tensor": [[2.85, 0, 0], [0, 2.85, 0], [0, 0, 2.22]]}, {"site": "Se", "mean": -2.26, "tensor": [[-2.37, 0, 0], [0, -2.37, 0], [0, 0, -2.02]]}, {"site": "S1", "mean": -1.96, "tensor": [[-2.41, 0, 0], [0, -2.41, 0], [0, 0, -1.05]]}, {"site": "S2", "mean": -1.73, "tensor": [[-1.52, 0, 0], [0, -1.52, 0], [0, 0, -2.14]]}]}, "ground_state": {"method": "r²SCAN+rVV10", "program": "dft", "energy_above_hull_meV_per_atom": 42, "magnetic_order": "none"}, "notes_on_the_results": {"notes": ["Where the gap without exact exchange is narrow or closed, as it is here, HSE06's electronic permittivity can be far off.", "The remaining notes are on the crystal's structure and ground state.", "At its size, the gap in r²SCAN+rVV10 is typically 20 to 40% too narrow, by our tests, and can be under half the real one."]}, "run_times": {"this_property": ["HSE06 single point (9 atoms, 72 k-points): 14 s on 16 vCPUs (AMD EPYC).", "HSE06 DFPT permittivity and Born charges with their ground state (9 atoms, 72 k-points, 576-point k-mesh for the field's response in a reduced basis, 784-point k-mesh for the sum of the electric susceptibility, 16-point k-mesh for the exact exchange in that response): 13 min on 32 vCPUs (Intel Xeon).", "Together these used 6.8 vCPU-hours."]}}